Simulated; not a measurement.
{"formula": "Rb2AgCrCl6", "space_group": "Fm-3m", "property": "orbital make-up of the electronic states", "method": {"name": "r²SCAN+U+rVV10 (U = 1 eV on Cr), with Löwdin's projections of the states", "program": "our DFT code", "known_error": "In our tests on eleven compounds of Cr to Ni, VASP's U, which acts on other orbitals than our DFT code's, gave the d states 1 to 9 points more of the valence edge, in one made the lowest empty state another band's, and moved the d states' centre up by up to 0.4 eV and the anion's p down by up to 0.6 in the five where those were compared, while another choice of orbitals often changes a share by 10 to 60% of itself."}, "notes": ["Our DFT code projects the states on free atoms' orbitals, made orthogonal by Löwdin's method, and our own script averages over energy, so counts and shares are approximate.", "A shell's centre is the mean energy of the middle 80% of its filled states, over all its element's atoms, and its marks are the means around their 10% and 90% points. Its count includes its share of the bonds, so a formally empty shell has one too.", "Energies are from the valence-band top, and states are counted down to −12 eV, or −17 for Rb 4p, Cr 3d and Cl 3p. A shell may have gaps between its marks, so its centre is a mean and needn't be a level. Weight in a distant band can pull a mark far out, and the centre too.", "The U lowers the filled states of the shell that it acts on and raises the empty ones, so these figures depend on its size.", "The shares of the highest filled and the lowest empty state are means over any states that are degenerate with them. Those within 0.3 eV can differ, since a flatter band nearby can outweigh that state.", "The rest of the states lies in shells that aren't named, such as most elements' outer s, or in no orbital, as between the atoms. Most metals' empty p shells aren't projected on, so their neighbours' counts and shares take in part of that weight.", "These states are calculated without spin–orbit coupling, which would split Rb 4p.", "The remaining notes are on the crystal's structure and ground state.", "In our tests on five chlorides and bromides, the gap in r²SCAN with a U was up to 1.5 eV too narrow.", "r²SCAN+U+rVV10 can choose the wrong magnetic order, or give one to a crystal that really has none."], "values": {"filled_shells": {"Rb 4p": {"electrons_per_atom": 6.0, "centre_eV": -9.15, "lower_mark_eV": -9.2, "upper_mark_eV": -9.1}, "Ag 4d": {"electrons_per_atom": 9.8, "centre_eV": -1.81, "lower_mark_eV": -3.6, "upper_mark_eV": -0.4}, "Cr 3d": {"electrons_per_atom": 4.5, "centre_eV": -2.22, "lower_mark_eV": -4.8, "upper_mark_eV": -0.6}, "Cl 3p": {"electrons_per_atom": 5.6, "centre_eV": -2.11, "lower_mark_eV": -3.9, "upper_mark_eV": -0.7}}, "shares_within_0.3_eV_of_the_valence_band_top_percent": {"Cl 3p": 49, "Ag 4d": 45, "Cr 3d": 3, "the rest": 3}, "shares_within_0.3_eV_of_the_conduction_band_bottom_percent": {"Cr 3d": 60, "Cl 3p": 21, "Ag 4d": 1, "the rest": 17}, "shares_of_the_highest_filled_state_percent": {"Cl 3p": 54, "Ag 4d": 44, "the rest": 2}, "shares_of_the_lowest_empty_state_percent": {"Cr 3d": 63, "Cl 3p": 16, "the rest": 21}}, "structure": {"cell": {"a": 10.02}, "sites": [["Rb", "8c", 0.25, 0.25, 0.25], ["Ag", "4a", 0, 0, 0], ["Cr", "4b", 0.5, 0.5, 0.5], ["Cl", "24e", 0.2643, 0, 0]], "relaxed_in": "r²SCAN+U+rVV10 (U = 1 eV on Cr)", "starting_structure": "a calculated one from the Alexandria database"}, "ground_state": {"method": "r²SCAN+U+rVV10", "program": "our DFT code", "energy_above_hull_meV_per_atom": 0, "magnetic_order": "antiferromagnetic"}, "notes_on_the_results": {"notes": ["The highest energy at which Rb 4p holds most of the states is −9.10 eV, and the next band begins 3.95 eV above that."]}, "run_times": {"this_property": ["Our DFT code, r²SCAN+U+rVV10 single point with density of states (20 atoms, 4×4×4 k-mesh, 9×9×9 k-mesh for the density of states, spin-polarised): 1.8 min on 16 vCPUs (Intel Xeon)."]}}